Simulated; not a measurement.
{"formula": "TaMnRu2", "space_group": "P4/mmm", "property": "orbital make-up of the electronic states", "method": {"name": "r²SCAN, with Löwdin's projections of the states", "program": "our DFT code", "known_error": "In our tests on 61 crystals, our DFT code and VASP agreed within 0.05 eV on a centre and 1 point on a share nine times in ten, but another choice of orbitals often changes a share by 10 to 60% of itself, and typically moves a centre by 0.1 eV, or by 0.3 for an early metal's d and 0.7 for a metal's p."}, "notes": ["Our DFT code projects the states on free atoms' orbitals, made orthogonal by Löwdin's method, and our own script averages over energy, so counts and shares are approximate.", "A shell's centre is the mean energy of the middle 80% of its filled states, over all its element's atoms, and its marks are the means around their 10% and 90% points. Its count includes its share of the bonds, so a formally empty shell has one too.", "Energies are from the Fermi level, and states are counted down to −12 eV, or −17 for Ta 5d. A shell may have gaps between its marks, so its centre is a mean and needn't be a level. Weight in a distant band can pull a mark far out, and the centre too.", "Densities of states are of both spins, and are converged to about 5%, except beside narrow peaks and in dips. Those at the Fermi level are averaged over about 0.1 eV, so beside a steep edge they take in its tail.", "The rest of the states lies in shells that aren't named, such as most elements' outer s, or in no orbital, as between the atoms. Most metals' empty p shells aren't projected on, so their neighbours' counts and shares take in part of that weight.", "These states are calculated without spin–orbit coupling, which would split Ta 5d.", "The remaining notes are on the crystal's structure and ground state.", "r²SCAN can give a metal moments that are too large, or that the real one lacks, and can choose the wrong order."], "values": {"filled_shells": {"Ta 5d": {"electrons_per_atom": 3.8, "centre_eV": -3.49, "lower_mark_eV": -5.3, "upper_mark_eV": -1.2}, "Mn 3d": {"electrons_per_atom": 5.5, "centre_eV": -3.02, "lower_mark_eV": -4.8, "upper_mark_eV": -1.2}, "Ru 4d": {"electrons_per_atom": 7.4, "centre_eV": -2.98, "lower_mark_eV": -5.0, "upper_mark_eV": -1.1}}, "states_at_the_fermi_level_per_eV_per_atom": 0.41, "mean_states_per_eV_per_atom_in_ranges_from_the_fermi_level": {"−1.5 to 0 eV": 0.75, "−0.3 to 0 eV": 0.38, "0 to 0.3 eV": 0.63, "0 to 1.5 eV": 0.7}, "shares_at_the_fermi_level_percent": {"Ru 4d": 58, "Mn 3d": 19, "Ta 5d": 10, "the rest": 13}, "states_at_the_fermi_level_per_eV_per_atom_of_its_element": {"Ta 5d": 0.16, "Mn 3d": 0.31, "Ru 4d": 0.47}}, "structure": {"cell": {"a": 4.308, "c": 3.163}, "sites": [["Ta", "1a", 0, 0, 0], ["Mn", "1c", 0.5, 0.5, 0], ["Ru", "2e", 0, 0.5, 0.5]], "relaxed_in": "r²SCAN", "starting_structure": "a calculated one from the Open Quantum Materials Database"}, "ground_state": {"method": "r²SCAN", "program": "our DFT code", "energy_above_hull_meV_per_atom": 0, "magnetic_order": "ferromagnetic"}, "notes_on_the_results": {"notes": ["Within 1.5 eV of the Fermi level the density of states, per eV and atom and averaged over about 0.1 eV, is highest (1.72) at the upper end of that range. Within 1.5 eV of the Fermi level it is lowest (0.17) at +0.60 eV."]}, "run_times": {"this_property": ["Our DFT code, r²SCAN single point with density of states (4 atoms, 704 k-points, 4,725-point k-mesh for the density of states, spin-polarised): 50 s on 4 vCPUs (AMD EPYC)."]}}